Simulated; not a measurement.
{"formula": "ZnPdPt2O6", "space_group": "Cmmm", "property": "phonon spectrum", "method": {"name": "harmonic phonons by finite displacements in r²SCAN", "program": "The DFT code for the forces and phonopy 4.13 for the interpolation, with our own scripts for the force constants and sums", "known_error": "In our tests of r²SCAN on insulators without moments, the highest optical frequency at Γ, without any longitudinal shift, was typically 1.3% from the measured one (91 crystals) and the entropy at 298 K 1.2% (62), with nine in ten within about 6 and 4%, but one soft polar mode was 30% too low."}, "notes": ["The force constants are from frozen waves at 8 distinct wavevectors, on a superlattice that is at least 12 Å across.", "The LO–TO splitting is from Born charges and ε∞ found by perturbation theory with r²SCAN.", "The optical frequencies at Γ are without the shift of the longitudinal modes.", "The sums over the modes are given whether or not the crystal survives to each temperature, and leave out anharmonicity and thermal expansion.", "An instability between the calculated wavevectors could be missed, as could a weak one to a uniform strain.", "The Debye temperature is that of a Debye spectrum with the same mean frequency, and can lie far from the usual one, which rests on the sound waves.", "Wavevectors q are in the reciprocal axes of the conventional cell. After ≡ comes the shortest equivalent one.", "The values leave out spin–orbit coupling.", "The remaining notes are on the crystal's structure and ground state.", "The gap of an oxide of Zn, Cd, In or tetravalent Sn in r²SCAN is often half the real one."], "caution": "Some of these results are doubtful; see the notes after them.", "values": {"has_imaginary_modes": false, "highest_frequency_cm-1": 756, "optical_frequencies_at_gamma_cm-1": [95, 126, 128, 129, 164, 165, 208, 236, 274, 284, 296, 366, 387, 427, 488, 518, 536, 560, 572, 609, 621, 622, 631, 692, 704, 725, 732], "highest_longitudinal_frequency_at_gamma_cm-1": 739, "frequencies_at_zone_boundary_cm-1": {"q = (1, 0, 0) ≡ (0, 1, 0)": [28, 57, 105, 115, 116, 143, 158, 158, 159, 168, 205, 227, 312, 335, 372, 433, 444, 456, 458, 556, 571, 573, 591, 602, 602, 645, 704, 705, 727, 739], "q = (1/2, 1/2, 0)": [64, 81, 83, 100, 119, 127, 128, 161, 171, 183, 187, 263, 299, 336, 354, 391, 443, 457, 488, 546, 557, 573, 595, 616, 634, 651, 698, 707, 729, 733], "q = (1, 0, 1/2)": [79, 121, 128, 152, 160, 192, 198, 205, 216, 244, 273, 278, 296, 306, 400, 408, 461, 500, 522, 543, 552, 577, 581, 589, 614, 632, 642, 672, 724, 748], "q = (1/2, 1/2, 1/2)": [87, 129, 141, 154, 154, 164, 183, 208, 213, 214, 261, 275, 292, 371, 422, 423, 437, 474, 483, 518, 523, 575, 585, 607, 632, 646, 650, 662, 738, 740], "q = (0, 0, 1/2)": [89, 130, 138, 153, 164, 167, 190, 208, 209, 217, 260, 270, 270, 408, 416, 443, 447, 462, 488, 514, 521, 523, 595, 616, 619, 639, 654, 675, 717, 756]}, "dispersion_cm-1": {"(ζ, 0, 0)": {"ζ = 0": [0, 0, 0, 108, 126, 128, 129, 164, 165, 208, 237, 274, 284, 296, 366, 387, 427, 488, 523, 536, 560, 572, 609, 621, 631, 659, 692, 704, 725, 739], "ζ = 1/2*": [62, 68, 82, 107, 124, 126, 131, 147, 163, 186, 211, 255, 292, 335, 354, 405, 427, 467, 485, 546, 554, 575, 599, 613, 631, 657, 696, 706, 726, 736], "ζ = 1": [28, 57, 105, 115, 116, 143, 158, 158, 159, 168, 205, 227, 312, 335, 372, 433, 444, 456, 458, 556, 571, 573, 591, 602, 602, 645, 704, 705, 727, 739]}, "(0, ζ, 0)": {"ζ = 0": [0, 0, 0, 95, 126, 128, 147, 164, 165, 213, 236, 278, 284, 296, 366, 387, 428, 488, 518, 546, 560, 572, 609, 621, 622, 631, 692, 722, 725, 732], "ζ = 1/2*": [11, 53, 99, 103, 122, 123, 128, 161, 161, 204, 205, 262, 297, 347, 357, 380, 445, 470, 496, 560, 562, 568, 603, 610, 612, 639, 698, 710, 730, 735], "ζ = 1": [28, 57, 105, 115, 116, 143, 158, 158, 159, 168, 205, 227, 312, 335, 372, 433, 444, 456, 458, 556, 571, 573, 591, 602, 602, 645, 704, 705, 727, 739]}, "(0, 0, ζ)": {"ζ = 0": [0, 0, 0, 95, 128, 129, 134, 164, 170, 208, 236, 274, 284, 296, 366, 393, 427, 488, 518, 536, 560, 572, 609, 622, 631, 675, 692, 704, 725, 732], "ζ = 1/4*": [58, 68, 95, 135, 143, 171, 172, 195, 196, 201, 217, 255, 304, 359, 379, 421, 451, 484, 490, 514, 560, 561, 607, 622, 632, 645, 672, 698, 706, 740], "ζ = 1/2": [89, 130, 138, 153, 164, 167, 190, 208, 209, 217, 260, 270, 270, 408, 416, 443, 447, 462, 488, 514, 521, 523, 595, 616, 619, 639, 654, 675, 717, 756]}}, "density_of_states": {"bin_width_cm-1": 40, "percent_of_modes": [0, 2, 7, 11, 10, 6, 4, 3, 2, 4, 5, 6, 4, 5, 7, 8, 6, 5, 6]}, "mean_frequency_cm-1": 391, "mean_frequency_by_element_cm-1": {"Zn": 137, "Pd": 222, "Pt": 204, "O": 525}, "debye_temperature_of_the_mean_frequency_K": 751, "widest_gap_cm-1": 0, "zero_point_energy_meV_per_atom": 72.8, "vibrational_free_energy_meV_per_atom": {"50 K": 73, "100 K": 71, "200 K": 63, "298 K": 47, "600 K": -34, "1000 K": -197}, "vibrational_entropy_J_per_K_mol_atoms": {"50 K": 1.2, "100 K": 4.6, "200 K": 11.8, "298 K": 18.2, "600 K": 32.7, "1000 K": 44.8}, "isochoric_heat_capacity_J_per_K_mol_atoms": {"50 K": 2.8, "100 K": 7.3, "200 K": 13.9, "298 K": 18.1, "600 K": 22.8, "1000 K": 24.1}, "isochoric_specific_heat_at_298_K_J_per_g_K": 0.276, "mean_on_site_force_constant_N_per_m": {"Zn": 83, "Pd": 417, "Pt": 663, "O": 282}, "rms_displacement_along_one_axis_at_298_K_Å": null, "rms_displacement_along_one_axis_at_0_K_Å": null, "rms_displacement_by_axis_at_298_K_Å": null}, "structure": {"cell": {"a": 7.097, "b": 9.95, "c": 3.156}, "sites": [["Zn", "2a", 0, 0, 0], ["Pd", "2b", 0.5, 0, 0], ["Pt", "4f", 0.25, 0.25, 0.5], ["O", "4j", 0, 0.1494, 0.5], ["O", "8p", 0.2108, 0.3719, 0]], "relaxed_in": "r²SCAN", "starting_structure": "a calculated one, made by putting other elements into a structure from the Materials Project or the Crystallography Open Database and relaxing it with the learned potential PET-OMat"}, "ground_state": {"method": "r²SCAN", "program": "dft", "energy_above_hull_meV_per_atom": 0, "magnetic_order": "none"}, "notes_on_the_results": {"notes": ["No mode is imaginary at the wavevectors that were calculated. Between them the interpolation dips to 13i cm⁻¹ in a few modes, which is probably its own error. Calculated directly at q = (0, 0, 1/8), where it gave 10i, the lowest mode is 20 cm⁻¹.", "The zone's boundary is listed only where a wave doubles the cell. The softest mode there has 82% of its kinetic energy on Pt and 18% on O, and moves the atoms mostly along c.", "The spectrum has no gap wider than 6 cm⁻¹.", "The displacements are unsettled and may be far off, and the sums at 50 to 200 K are less sure than the rest, since they rest on the longest waves, which the interpolation makes too soft.", "The dispersion's lines are in the reciprocal axes of the conventional cell, and run from Γ up to the wave that doubles the primitive cell. A point with * is interpolated, which is least sure for the lowest branches, and can make a real mode imaginary. At ζ = 0 the longitudinal modes have their shift for that direction. Here the interpolation may well make the lowest modes too soft."]}, "run_times": {"this_property": ["r²SCAN single point, 15 runs (10 atoms, 256 k-points): 17 to 32 s each on 4 vCPUs (AMD EPYC), summing to 6.6 min.", "r²SCAN single point, 56 runs: from 13 s (20 atoms, 128 k-points) to 99 s (80 atoms, 32 k-points) on 16 vCPUs (AMD EPYC), summing to 29 min.", "r²SCAN DFPT permittivity and Born charges with their ground state (10 atoms, 240 k-points, further k-points of its own for the field's response): 27 s on 16 vCPUs (AMD EPYC).", "phonopy, phonon spectrum and thermal properties from given force constants (10 atoms): 3 s on 4 vCPUs (AMD EPYC).", "phonopy, phonon density of states from given force constants (10 atoms): 3 s on 4 vCPUs (AMD EPYC).", "phonopy, phonon dispersion from given force constants (10 atoms): 2 s on 4 vCPUs (AMD EPYC).", "Together these used 8.3 vCPU-hours."]}}